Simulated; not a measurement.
{"material": "amorphous Al₀.₈Dy₀.₂O₁.₅ on Ge", "family": "amorphous insulators on silicon, germanium and other cubic channels", "design": {"channel": "Ge", "host": "Al", "guest": "Dy", "share": 0.2, "nitrogen": 0}, "what": "one periodic stack of amorphous Al₀.₈Dy₀.₂O₁.₅ and Ge(001), with two interfaces", "formula": "Al45Dy11Ge88O100", "method": "A stack is periodic, with two abrupt interfaces on Ge(001), and has no native oxide, interlayer, hydrogen or fixed charge. The insulator has just enough extra anions to take the electrons of the faces' cut bonds. The insulator was melted and quenched between the faces by the learned potential PET-MAD, with every mass set to 25 u, under restraints that keep the channel whole, its back bonds free of anions, the anions apart and the film unpolarised. Then r²SCAN relaxed it for up to about eight steps at one k-point, with the channel's inner planes held, and lined up the two sides by the potentials at their atoms. The insulator's edges are medians over 6 cells of the glass alone, which PET-MAD quenched and r²SCAN relaxed. They are from PBE0 with 1/ε∞ of exact exchange, in one snapshot of PET-MAD's zero-point and 300 K vibrations. The channel's edges are HSE06's at r²SCAN's lattice, with the valence edge raised as spin–orbit coupling raises r²SCAN's. The code is our DFT code, but for the channel's lattice and spin–orbit shift and the glass's ε∞, which are VASP's.", "check_against_measurements": {"summary": "This method failed its check, against internal photoemission from one group on 12 channels and photoemission from seven groups on silicon. Between channels, a change in the insulator's conduction edge over the channel's valence edge was 0.68 eV off (root mean square), where 0.5 was allowed and predicting no change gives 0.70. A change of insulator was 0.69 eV off for electrons, against 0.64, and 0.87 for holes, against 0.92. Without silica, both were about twice as far off as predicting no change. Against internal photoemission, the conduction edges of insulators other than silica lay 0.5 eV too low on silicon, on average, and 0.5 eV too high on germanium. Barriers for holes were 0.7 eV too high on average, and Al₂O₃'s and HfO₂'s on silicon 0.9 to 2.3 eV too high. Nine of the alloy channels weren't compared, SiGe among them. The channel's gap, which the barrier for electrons subtracts, is unchecked, as are the density, the permittivity and the bonds.", "properties": {}}, "known_limit": "Where our DFT code holds a lanthanide's 4f shell in the core, it uses pslibrary's PAW files with an added f projector. That projector was set by agreement with VASP, so a repeat in VASP isn't wholly independent.", "caveats": ["The potential feels no long-range field, and it sets where the ions near the interface end up, and so the interface's dipole. Melting eight pairs again in r²SCAN moved their mean barriers by up to 0.7 eV, and the standard errors leave that out.", "A stack has a gap if r²SCAN gives it over 0.3 eV at its one k-point. The others are averaged in, and the mean is unsound if they are the majority.", "The learned potential treated Dy as Y. DFT has Dy with its 4f shell in the core, so the edges leave out any 4f levels.", "By our own rule, a cell is partly crystallised if its cations' strongest Bragg peak is over half a perfect crystal's. Glassy ones have 0.15 to 0.4 of it, and some lie between.", "The hybrid's gaps of these glasses can miss those of real films by about 2 eV either way. Silica's is 9.9 eV against a measured 8.9 (Afanas'ev and Stesmans, 2000)."], "against_photoemission": "This very pair wasn't compared. In the check's Al₂O₃ on Ge, the insulator's conduction edge over the channel's valence edge is 0.58 eV above one group's measured value, and the barrier for holes is 0.48 eV above what follows from that group's gap of the insulator. This design may miss by another amount.", "this_stack": {"electron_barrier_ev": 2.437, "hole_barrier_ev": 3.773, "r2scan_gap_at_one_k_point_ev": 0.968}, "mean_of_all_stacks": {"electron_barrier_ev": 2.745, "hole_barrier_ev": 3.46, "percent_with_a_gap": 80.0}, "partly_crystallised": false, "strongest_bragg_peak_of_the_cations": 0.21, "mean_atom_of_the_channel_faces": {"bonds_to_insulator_anions": 2.0, "bonds_to_insulator_cations": 0.062, "bonds_along_the_face": 0.0, "share_with_under_four_bonds": 0.062}, "largest_force_left_ev_angstrom": 0.117, "quench_ps": 13.8, "structure_from_learned_potential": {"lattice_angstrom": [[11.361, 0.0, 0.0], [0.0, 11.361, 0.0], [0.0, 0.0, 31.518]], "sites_fractional": [["Ge", 0.9965, 0.0004, 0.4446], ["Ge", 0.2613, 0.2679, 0.4424], ["Ge", 0.0273, 0.5135, 0.4486], ["Ge", 0.2338, 0.7294, 0.4501], ["Ge", 0.5306, 0.0215, 0.4458], ["Ge", 0.7207, 0.2427, 0.4506], ["Ge", 0.4798, 0.4608, 0.4631], ["Ge", 0.7701, 0.7773, 0.4527], ["Ge", 0.1328, 0.3862, 0.3998], ["Ge", 0.3809, 0.1268, 0.4043], ["Ge", 0.1319, 0.8746, 0.4042], ["Ge", 0.3895, 0.6186, 0.4124], ["Ge", 0.6113, 0.3768, 0.4062], ["Ge", 0.8737, 0.1421, 0.4063], ["Ge", 0.6378, 0.8807, 0.4028], ["Ge", 0.8747, 0.6244, 0.4098], ["Ge", 0.0037, 0.2564, 0.3602], ["Ge", 0.2546, 0.0018, 0.3607], ["Ge", 0.9978, 0.7485, 0.3618], ["Ge", 0.2617, 0.5111, 0.36], ["Ge", 0.4996, 0.2508, 0.359], ["Ge", 0.7587, 0.008, 0.3596], ["Ge", 0.5031, 0.7507, 0.3633], ["Ge", 0.7477, 0.5009, 0.3636], ["Ge", 0.125, 0.125, 0.3154], ["Ge", 0.375, 0.375, 0.3154], ["Ge", 0.125, 0.625, 0.3154], ["Ge", 0.375, 0.875, 0.3154], ["Ge", 0.625, 0.125, 0.3154], ["Ge", 0.875, 0.375, 0.3154], ["Ge", 0.625, 0.625, 0.3154], ["Ge", 0.875, 0.875, 0.3154], ["Ge", 0.0, 0.0, 0.2703], ["Ge", 0.25, 0.25, 0.2703], ["Ge", 0.0, 0.5, 0.2703], ["Ge", 0.25, 0.75, 0.2703], ["Ge", 0.5, 0.0, 0.2703], ["Ge", 0.75, 0.25, 0.2703], ["Ge", 0.5, 0.5, 0.2703], ["Ge", 0.75, 0.75, 0.2703], ["Ge", 0.125, 0.375, 0.2253], ["Ge", 0.375, 0.125, 0.2253], ["Ge", 0.125, 0.875, 0.2253], ["Ge", 0.375, 0.625, 0.2253], ["Ge", 0.625, 0.375, 0.2253], ["Ge", 0.875, 0.125, 0.2253], ["Ge", 0.625, 0.875, 0.2253], ["Ge", 0.875, 0.625, 0.2253], ["Ge", 0.0, 0.25, 0.1802], ["Ge", 0.25, 0.0, 0.1802], ["Ge", 0.0, 0.75, 0.1802], ["Ge", 0.25, 0.5, 0.1802], ["Ge", 0.5, 0.25, 0.1802], ["Ge", 0.75, 0.0, 0.1802], ["Ge", 0.5, 0.75, 0.1802], ["Ge", 0.75, 0.5, 0.1802], ["Ge", 0.125, 0.125, 0.1352], ["Ge", 0.375, 0.375, 0.1352], ["Ge", 0.125, 0.625, 0.1352], ["Ge", 0.375, 0.875, 0.1352], ["Ge", 0.625, 0.125, 0.1352], ["Ge", 0.875, 0.375, 0.1352], ["Ge", 0.625, 0.625, 0.1352], ["Ge", 0.875, 0.875, 0.1352], ["Ge", 0.9924, 0.0081, 0.0926], ["Ge", 0.2521, 0.2521, 0.0902], ["Ge", 0.0039, 0.4972, 0.0863], ["Ge", 0.2534, 0.7451, 0.0891], ["Ge", 0.5054, 0.9979, 0.0879], ["Ge", 0.749, 0.2526, 0.087], ["Ge", 0.5012, 0.4975, 0.0908], ["Ge", 0.7503, 0.7502, 0.088], ["Ge", 0.1492, 0.3869, 0.0408], ["Ge", 0.3885, 0.1377, 0.0464], ["Ge", 0.1198, 0.8814, 0.0537], ["Ge", 0.367, 0.604, 0.0434], ["Ge", 0.6414, 0.3973, 0.0427], ["Ge", 0.8875, 0.1356, 0.042], ["Ge", 0.6258, 0.8707, 0.0395], ["Ge", 0.8815, 0.6307, 0.042], ["Ge", 0.0541, 0.2308, 0.9967], ["Ge", 0.2434, 0.0121, 0.014], ["Ge", 0.9944, 0.7834, 0.0011], ["Ge", 0.2698, 0.49, 0.9797], ["Ge", 0.4902, 0.2892, 0.0007], ["Ge", 0.7808, 0.9853, 0.0003], ["Ge", 0.52, 0.7048, 0.0006], ["Ge", 0.7694, 0.5436, 0.9827], ["O", 0.3038, 0.8475, 0.6719], ["Dy", 0.0361, 0.8007, 0.6941], ["Dy", 0.6317, 0.9004, 0.7502], ["O", 0.4936, 0.716, 0.634], ["Al", 0.503, 0.7051, 0.8976], ["Al", 0.6094, 0.2007, 0.7479], ["Al", 0.3861, 0.9648, 0.7898], ["O", 0.6291, 0.6353, 0.8809], ["Al", 0.5903, 0.0769, 0.9397], ["Dy", 0.4714, 0.4096, 0.5787], ["O", 0.2812, 0.3659, 0.5671], ["O", 0.3863, 0.3741, 0.9692], ["O", 0.8746, 0.6503, 0.8166], ["O", 0.4868, 0.4248, 0.8597], ["O", 0.1649, 0.694, 0.8401], ["O", 0.1653, 0.191, 0.4743], ["O", 0.4337, 0.9286, 0.7388], ["O", 0.0204, 0.3564, 0.5812], ["O", 0.7055, 0.2992, 0.771], ["Dy", 0.8226, 0.711, 0.8821], ["O", 0.8803, 0.8789, 0.9791], ["O", 0.888, 0.8888, 0.4659], ["Al", 0.3229, 0.2202, 0.6642], ["Al", 0.9091, 0.4913, 0.8158], ["O", 0.8271, 0.2219, 0.5595], ["Dy", 0.8948, 0.3792, 0.918], ["Al", 0.9937, 0.4773, 0.548], ["O", 0.7561, 0.3425, 0.4898], ["O", 0.2941, 0.0883, 0.7908], ["Al", 0.3859, 0.9714, 0.6891], ["O", 0.7212, 0.7679, 0.5045], ["O", 0.7159, 0.5896, 0.6672], ["Al", 0.1262, 0.1608, 0.9045], ["O", 0.2298, 0.4592, 0.8667], ["O", 0.0725, 0.7619, 0.9548], ["O", 0.3903, 0.6469, 0.8639], ["O", 0.8044, 0.879, 0.7776], ["O", 0.5196, 0.9755, 0.6564], ["O", 0.3628, 0.5863, 0.5767], ["Al", 0.8935, 0.7559, 0.7782], ["O", 0.6983, 0.8307, 0.6103], ["Al", 0.5159, 0.3651, 0.6838], ["O", 0.3272, 0.0276, 0.6219], ["Al", 0.0994, 0.5197, 0.6689], ["O", 0.2827, 0.8997, 0.9805], ["O", 0.0238, 0.8486, 0.7804], ["O", 0.8411, 0.4982, 0.5602], ["O", 0.4897, 0.9294, 0.4885], ["O", 0.0562, 0.0964, 0.762], ["O", 0.5639, 0.5604, 0.7943], ["O", 0.5117, 0.4767, 0.6454], ["Al", 0.6738, 0.4549, 0.7708], ["O", 0.6226, 0.6021, 0.9782], ["O", 0.6353, 0.1197, 0.471], ["Al", 0.9333, 0.9882, 0.7691], ["O", 0.7438, 0.4653, 0.8263], ["O", 0.5471, 0.2211, 0.9537], ["O", 0.1138, 0.5828, 0.557], ["Al", 0.3795, 0.8839, 0.9381], ["O", 0.886, 0.0676, 0.8169], ["O", 0.9285, 0.9731, 0.709], ["O", 0.168, 0.6601, 0.6668], ["O", 0.0868, 0.19, 0.8472], ["O", 0.5286, 0.4791, 0.5142], ["O", 0.7862, 0.3902, 0.9749], ["Al", 0.2268, 0.9119, 0.6267], ["Al", 0.8501, 0.3187, 0.7502], ["O", 0.2631, 0.7758, 0.5048], ["O", 0.4451, 0.2295, 0.6287], ["Al", 0.7649, 0.366, 0.5441], ["O", 0.4803, 0.208, 0.7731], ["O", 0.2434, 0.8543, 0.9027], ["O", 0.731, 0.106, 0.6355], ["Al", 0.5543, 0.6142, 0.6746], ["Al", 0.366, 0.8955, 0.5207], ["O", 0.7401, 0.0502, 0.9505], ["O", 0.9281, 0.3295, 0.7978], ["O", 0.3773, 0.3178, 0.7044], ["Al", 0.588, 0.8352, 0.6492], ["O", 0.9973, 0.4399, 0.495], ["Dy", 0.4346, 0.2543, 0.8959], ["Al", 0.1604, 0.1022, 0.519], ["Al", 0.9669, 0.2083, 0.5818], ["Dy", 0.0515, 0.1232, 0.688], ["O", 0.1804, 0.2275, 0.6466], ["O", 0.5619, 0.0924, 0.8845], ["O", 0.2164, 0.2861, 0.7723], ["O", 0.8375, 0.5824, 0.934], ["O", 0.6132, 0.7712, 0.6989], ["O", 0.9539, 0.1337, 0.6288], ["Al", 0.0877, 0.8714, 0.9149], ["O", 0.4581, 0.8352, 0.5604], ["O", 0.7109, 0.8835, 0.8763], ["O", 0.6863, 0.0746, 0.7299], ["Al", 0.285, 0.7095, 0.6988], ["Al", 0.3576, 0.5035, 0.8434], ["O", 0.8609, 0.2228, 0.8811], ["O", 0.0698, 0.5084, 0.7975], ["O", 0.1969, 0.7396, 0.7422], ["Al", 0.1612, 0.7831, 0.7924], ["Dy", 0.6423, 0.9015, 0.5458], ["O", 0.0535, 0.0254, 0.9125], ["O", 0.1117, 0.1694, 0.565], ["Al", 0.3922, 0.7286, 0.5924], ["O", 0.0304, 0.0208, 0.5006], ["O", 0.126, 0.4497, 0.7158], ["Al", 0.3432, 0.2082, 0.7504], ["O", 0.1556, 0.1162, 0.9852], ["Al", 0.1785, 0.4382, 0.7659], ["O", 0.4936, 0.9737, 0.9566], ["Al", 0.1573, 0.1578, 0.7981], ["Dy", 0.8604, 0.0108, 0.8876], ["Al", 0.1653, 0.3023, 0.5981], ["O", 0.0932, 0.9494, 0.6489], ["O", 0.1207, 0.632, 0.4664], ["O", 0.3265, 0.5019, 0.7856], ["O", 0.3146, 0.107, 0.7038], ["O", 0.9248, 0.7765, 0.6382], ["Al", 0.4715, 0.078, 0.6143], ["O", 0.9443, 0.5404, 0.66], ["Dy", 0.8201, 0.6456, 0.6124], ["Al", 0.2332, 0.5102, 0.5826], ["O", 0.176, 0.4502, 0.6281], ["Al", 0.6093, 0.5175, 0.8467], ["O", 0.2768, 0.1765, 0.9015], ["O", 0.359, 0.3611, 0.4709], ["O", 0.8745, 0.2298, 0.7068], ["O", 0.015, 0.799, 0.5422], ["Al", 0.9336, 0.2078, 0.8329], ["O", 0.4162, 0.6309, 0.7112], ["O", 0.9728, 0.4986, 0.8693], ["O", 0.2417, 0.7934, 0.5889], ["Al", 0.4505, 0.542, 0.7552], ["O", 0.4505, 0.7348, 0.9495], ["O", 0.564, 0.4646, 0.7266], ["O", 0.2782, 0.0134, 0.5263], ["O", 0.5317, 0.9503, 0.81], ["Al", 0.6945, 0.1763, 0.5873], ["O", 0.9603, 0.8394, 0.8832], ["O", 0.6229, 0.2575, 0.6933], ["Al", 0.5739, 0.9475, 0.8631], ["Al", 0.298, 0.7754, 0.8597], ["O", 0.8306, 0.9668, 0.5563], ["O", 0.4581, 0.8509, 0.8827], ["Al", 0.9326, 0.9091, 0.5218], ["O", 0.0458, 0.2684, 0.9404], ["O", 0.8153, 0.4738, 0.7432], ["Al", 0.1134, 0.5451, 0.8501], ["Dy", 0.8745, 0.9558, 0.6258], ["O", 0.2909, 0.8563, 0.8117], ["O", 0.6448, 0.3236, 0.5771], ["Al", 0.8428, 0.5725, 0.7005], ["Al", 0.1495, 0.7359, 0.5465], ["O", 0.5779, 0.0774, 0.5733], ["Al", 0.7454, 0.16, 0.6863], ["O", 0.8999, 0.6933, 0.7279]]}, "structure_after_r2scan": {"lattice_angstrom": [[11.361, 0.0, 0.0], [0.0, 11.361, 0.0], [0.0, 0.0, 31.518]], "sites_fractional": [["Ge", 0.991, 0.9911, 0.4443], ["Ge", 0.2598, 0.2637, 0.4447], ["Ge", 0.0211, 0.5104, 0.4487], ["Ge", 0.2261, 0.7227, 0.4501], ["Ge", 0.5252, 0.0146, 0.4464], ["Ge", 0.7166, 0.2316, 0.4509], ["Ge", 0.4784, 0.4556, 0.4634], ["Ge", 0.7643, 0.7728, 0.4511], ["Ge", 0.1314, 0.3821, 0.4016], ["Ge", 0.377, 0.1237, 0.4053], ["Ge", 0.129, 0.8705, 0.4044], ["Ge", 0.3854, 0.6147, 0.4139], ["Ge", 0.6107, 0.3694, 0.4069], ["Ge", 0.8734, 0.137, 0.4075], ["Ge", 0.6328, 0.8778, 0.4023], ["Ge", 0.8705, 0.6204, 0.4095], ["Ge", 0.0019, 0.2539, 0.3604], ["Ge", 0.2519, 0.9992, 0.3604], ["Ge", 0.9949, 0.7456, 0.3613], ["Ge", 0.2588, 0.5077, 0.3603], ["Ge", 0.4963, 0.2476, 0.3589], ["Ge", 0.7567, 0.0059, 0.3596], ["Ge", 0.499, 0.7469, 0.3627], ["Ge", 0.7446, 0.497, 0.3628], ["Ge", 0.125, 0.125, 0.3154], ["Ge", 0.375, 0.375, 0.3154], ["Ge", 0.125, 0.625, 0.3154], ["Ge", 0.375, 0.875, 0.3154], ["Ge", 0.625, 0.125, 0.3154], ["Ge", 0.875, 0.375, 0.3154], ["Ge", 0.625, 0.625, 0.3154], ["Ge", 0.875, 0.875, 0.3154], ["Ge", 0.0, 0.0, 0.2703], ["Ge", 0.25, 0.25, 0.2703], ["Ge", 0.0, 0.5, 0.2703], ["Ge", 0.25, 0.75, 0.2703], ["Ge", 0.5, 0.0, 0.2703], ["Ge", 0.75, 0.25, 0.2703], ["Ge", 0.5, 0.5, 0.2703], ["Ge", 0.75, 0.75, 0.2703], ["Ge", 0.125, 0.375, 0.2253], ["Ge", 0.375, 0.125, 0.2253], ["Ge", 0.125, 0.875, 0.2253], ["Ge", 0.375, 0.625, 0.2253], ["Ge", 0.625, 0.375, 0.2253], ["Ge", 0.875, 0.125, 0.2253], ["Ge", 0.625, 0.875, 0.2253], ["Ge", 0.875, 0.625, 0.2253], ["Ge", 0.0, 0.25, 0.1802], ["Ge", 0.25, 0.0, 0.1802], ["Ge", 0.0, 0.75, 0.1802], ["Ge", 0.25, 0.5, 0.1802], ["Ge", 0.5, 0.25, 0.1802], ["Ge", 0.75, 0.0, 0.1802], ["Ge", 0.5, 0.75, 0.1802], ["Ge", 0.75, 0.5, 0.1802], ["Ge", 0.125, 0.125, 0.1352], ["Ge", 0.375, 0.375, 0.1352], ["Ge", 0.125, 0.625, 0.1352], ["Ge", 0.375, 0.875, 0.1352], ["Ge", 0.625, 0.125, 0.1352], ["Ge", 0.875, 0.375, 0.1352], ["Ge", 0.625, 0.625, 0.1352], ["Ge", 0.875, 0.875, 0.1352], ["Ge", 0.9924, 0.0068, 0.0933], ["Ge", 0.2493, 0.2523, 0.0901], ["Ge", 0.0021, 0.4961, 0.0876], ["Ge", 0.2517, 0.7455, 0.0905], ["Ge", 0.5031, 0.9988, 0.0891], ["Ge", 0.7542, 0.2448, 0.0881], ["Ge", 0.5053, 0.4975, 0.0878], ["Ge", 0.7458, 0.7543, 0.0895], ["Ge", 0.1435, 0.3866, 0.0412], ["Ge", 0.3794, 0.1292, 0.0466], ["Ge", 0.1172, 0.8792, 0.0545], ["Ge", 0.3582, 0.604, 0.0444], ["Ge", 0.6289, 0.3594, 0.0395], ["Ge", 0.8855, 0.1283, 0.0409], ["Ge", 0.6176, 0.8716, 0.0404], ["Ge", 0.8802, 0.6359, 0.0456], ["Ge", 0.0526, 0.2247, 0.9979], ["Ge", 0.2372, 0.0051, 0.0133], ["Ge", 0.9875, 0.7841, 0.004], ["Ge", 0.2619, 0.49, 0.983], ["Ge", 0.47, 0.2699, 0.9967], ["Ge", 0.7709, 0.9813, 0.0014], ["Ge", 0.5048, 0.7108, 0.0032], ["Ge", 0.7575, 0.5548, 0.9898], ["O", 0.2854, 0.8293, 0.6725], ["Dy", 0.0162, 0.7848, 0.6944], ["Dy", 0.612, 0.8841, 0.7489], ["O", 0.4781, 0.6987, 0.6334], ["Al", 0.4834, 0.687, 0.8987], ["Al", 0.5885, 0.1852, 0.7486], ["Al", 0.367, 0.945, 0.7898], ["O", 0.6088, 0.6142, 0.8826], ["Al", 0.5762, 0.0639, 0.9378], ["Dy", 0.4562, 0.3993, 0.5764], ["O", 0.2668, 0.352, 0.5683], ["O", 0.374, 0.3743, 0.9738], ["O", 0.8546, 0.634, 0.8176], ["O", 0.4645, 0.4061, 0.8587], ["O", 0.1437, 0.6775, 0.8405], ["O", 0.1655, 0.1883, 0.478], ["O", 0.4141, 0.9125, 0.7387], ["O", 0.0059, 0.3421, 0.5804], ["O", 0.6852, 0.2834, 0.7717], ["Dy", 0.8052, 0.687, 0.8832], ["O", 0.8698, 0.8732, 0.9813], ["O", 0.8823, 0.8817, 0.4655], ["Al", 0.3043, 0.2014, 0.6657], ["Al", 0.8856, 0.4737, 0.8149], ["O", 0.811, 0.2083, 0.5609], ["Dy", 0.8835, 0.3643, 0.9189], ["Al", 0.9791, 0.465, 0.5477], ["O", 0.7446, 0.331, 0.4912], ["O", 0.2769, 0.0709, 0.7928], ["Al", 0.3668, 0.9551, 0.6885], ["O", 0.7146, 0.7617, 0.5029], ["O", 0.6974, 0.571, 0.6677], ["Al", 0.1134, 0.1445, 0.9048], ["O", 0.2055, 0.443, 0.8663], ["O", 0.0583, 0.7501, 0.9572], ["O", 0.3692, 0.6282, 0.8656], ["O", 0.7836, 0.8632, 0.7783], ["O", 0.5056, 0.9573, 0.6578], ["O", 0.3466, 0.5727, 0.5762], ["Al", 0.8724, 0.7399, 0.7788], ["O", 0.6834, 0.8147, 0.61], ["Al", 0.4957, 0.3447, 0.6818], ["O", 0.3134, 0.0111, 0.6264], ["Al", 0.0802, 0.5032, 0.6693], ["O", 0.2705, 0.8899, 0.9801], ["O", 0.003, 0.8318, 0.7819], ["O", 0.8271, 0.4844, 0.5614], ["O", 0.4814, 0.9232, 0.4894], ["O", 0.0352, 0.0801, 0.7638], ["O", 0.5414, 0.5428, 0.7939], ["O", 0.4923, 0.4595, 0.6446], ["Al", 0.6526, 0.4386, 0.7705], ["O", 0.6126, 0.6085, 0.9842], ["O", 0.6319, 0.1088, 0.472], ["Al", 0.913, 0.9715, 0.7701], ["O", 0.7218, 0.45, 0.8264], ["O", 0.5242, 0.2102, 0.9473], ["O", 0.0989, 0.5709, 0.5576], ["Al", 0.3644, 0.8705, 0.9372], ["O", 0.8665, 0.0489, 0.8196], ["O", 0.9097, 0.9567, 0.7101], ["O", 0.1464, 0.6441, 0.6676], ["O", 0.068, 0.1726, 0.8483], ["O", 0.5248, 0.4742, 0.5153], ["O", 0.7371, 0.3993, 0.9979], ["Al", 0.2099, 0.8952, 0.6272], ["Al", 0.83, 0.3008, 0.7511], ["O", 0.254, 0.7689, 0.5052], ["O", 0.4308, 0.2127, 0.6322], ["Al", 0.7494, 0.3526, 0.5453], ["O", 0.4614, 0.1937, 0.7761], ["O", 0.2266, 0.8373, 0.903], ["O", 0.7146, 0.0897, 0.6362], ["Al", 0.5352, 0.5955, 0.6744], ["Al", 0.3568, 0.8872, 0.521], ["O", 0.7261, 0.0415, 0.9507], ["O", 0.9063, 0.3115, 0.7991], ["O", 0.3593, 0.3, 0.7061], ["Al", 0.5723, 0.8169, 0.6489], ["O", 0.9847, 0.4351, 0.4943], ["Dy", 0.426, 0.2202, 0.8836], ["Al", 0.1524, 0.0931, 0.5204], ["Al", 0.9518, 0.1938, 0.5821], ["Dy", 0.0327, 0.1054, 0.6883], ["O", 0.1631, 0.2128, 0.6476], ["O", 0.5558, 0.0686, 0.8817], ["O", 0.1976, 0.2688, 0.7738], ["O", 0.8167, 0.5513, 0.938], ["O", 0.5947, 0.7523, 0.6988], ["O", 0.938, 0.1187, 0.6291], ["Al", 0.0716, 0.8552, 0.9159], ["O", 0.4465, 0.8221, 0.5607], ["O", 0.6962, 0.8583, 0.8776], ["O", 0.6673, 0.0596, 0.7314], ["Al", 0.2643, 0.6922, 0.6991], ["Al", 0.3346, 0.486, 0.844], ["O", 0.8444, 0.2123, 0.8829], ["O", 0.0465, 0.4905, 0.7977], ["O", 0.177, 0.7234, 0.7427], ["Al", 0.1409, 0.7663, 0.7926], ["Dy", 0.6305, 0.8884, 0.5452], ["O", 0.0377, 0.0096, 0.9132], ["O", 0.0979, 0.1547, 0.5666], ["Al", 0.3776, 0.7148, 0.5917], ["O", 0.0235, 0.0124, 0.5005], ["O", 0.1064, 0.4328, 0.7163], ["Al", 0.325, 0.192, 0.7516], ["O", 0.1527, 0.1114, 0.9839], ["Al", 0.1577, 0.4204, 0.7664], ["O", 0.4785, 0.9626, 0.9549], ["Al", 0.1386, 0.1397, 0.799], ["Dy", 0.8439, 0.9898, 0.8885], ["Al", 0.1499, 0.2882, 0.5989], ["O", 0.076, 0.9332, 0.6497], ["O", 0.1122, 0.6288, 0.4686], ["O", 0.3047, 0.4844, 0.786], ["O", 0.2951, 0.0901, 0.7059], ["O", 0.9069, 0.7602, 0.639], ["Al", 0.4581, 0.0621, 0.6162], ["O", 0.925, 0.5228, 0.6609], ["Dy", 0.8022, 0.6286, 0.6133], ["Al", 0.2171, 0.4967, 0.5832], ["O", 0.1584, 0.4361, 0.6285], ["Al", 0.5866, 0.5008, 0.8463], ["O", 0.2649, 0.1571, 0.899], ["O", 0.3599, 0.3545, 0.4733], ["O", 0.8557, 0.2122, 0.7079], ["O", 0.0056, 0.7925, 0.5431], ["Al", 0.9148, 0.1905, 0.8342], ["O", 0.395, 0.6121, 0.7108], ["O", 0.949, 0.4821, 0.8701], ["O", 0.2282, 0.7793, 0.589], ["Al", 0.4286, 0.5214, 0.7543], ["O", 0.4372, 0.7247, 0.9505], ["O", 0.5441, 0.4466, 0.7259], ["O", 0.2697, 0.0043, 0.5298], ["O", 0.5135, 0.9271, 0.8096], ["Al", 0.6786, 0.1623, 0.5881], ["O", 0.9407, 0.8191, 0.8864], ["O", 0.6039, 0.2403, 0.6943], ["Al", 0.5612, 0.9218, 0.8619], ["Al", 0.2782, 0.7572, 0.8599], ["O", 0.8187, 0.9554, 0.5561], ["O", 0.4413, 0.8326, 0.8823], ["Al", 0.9232, 0.9009, 0.5214], ["O", 0.0337, 0.2572, 0.9407], ["O", 0.7977, 0.4576, 0.7449], ["Al", 0.0907, 0.5293, 0.8497], ["Dy", 0.8591, 0.94, 0.6248], ["O", 0.2714, 0.838, 0.8121], ["O", 0.6285, 0.3095, 0.5781], ["Al", 0.8237, 0.5553, 0.7012], ["Al", 0.1375, 0.7233, 0.5452], ["O", 0.5621, 0.0631, 0.5745], ["Al", 0.7266, 0.1433, 0.6871], ["O", 0.8793, 0.6767, 0.7286]]}, "definitions": "The barrier for holes is the channel's valence edge less the insulator's, and that for electrons is the insulator's conduction edge less the channel's. By our own rule, the glass's valence edge passes over one filled level for every 20 anions, which in oxides usually puts it 0.2 to 0.7 eV under the highest, and with nitrogen can put it further. Its conduction edge passes over up to as many empty levels that are spread over fewer than ten atoms.", "run_times": ["r²SCAN and HSE06 on the channel's crystal in our DFT code (8 atoms): 44 s on 16 vCPUs (Intel Xeon).", "melt, quench and vibrations of the glass with PET-MAD, 6 runs (115 atoms): 1,027 to 2,901 s each on 4 vCPUs (AMD EPYC, Intel Xeon).", "r²SCAN relaxation of the glass in our DFT code, 6 runs (115 atoms): 144 to 357 s each on 16 vCPUs (AMD EPYC, Intel Xeon).", "levels of the glass in our DFT code, once with HSE06 and twice with dielectric-dependent PBE0, 6 runs (115 atoms): 161 to 325 s each on 16 vCPUs (AMD EPYC, Intel Xeon).", "melt and quench of the insulator on the channel with PET-MAD, 10 runs (244 atoms): 864 to 1,401 s each on 16 vCPUs (AMD EPYC).", "r²SCAN relaxation of the stack in our DFT code, 10 runs (244 atoms): 256 to 697 s each on 16 vCPUs (AMD EPYC, Intel Xeon)."]}